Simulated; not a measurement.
{"formula": "PrFeGe3", "space_group": "I4mm", "property": "pair of antisites", "of": {"defect": "Fe and Ge on each other's sites", "charge": 0}, "method": {"name": "r²SCAN supercell, relaxed in a fixed cell", "program": "our DFT code", "known_error": "It wasn't checked against measurement; in our tests larger cells changed it by up to 0.52 eV, and may change it by more where the two atoms aren't neighbours or leave their sites."}, "notes": ["Those differ slightly, which adds to the error of any difference between the runs, and can by itself fail a check.", "Two nearby atoms of unlike elements, from among Fe, Ge and Pr, were exchanged in a ferromagnetic supercell of 50 atoms that repeats every 9.8 Å, and all atoms were relaxed in the fixed cell.", "An element's sites are numbered in the order in which the structure lists them.", "The remaining notes are on the crystal's structure and ground state.", "Pr is calculated as trivalent, with its 4f electrons held in the core, so their moment and levels are left out. Its PAW file is pslibrary's, regenerated with an added f projector that was set by agreement with VASP.", "r²SCAN puts the magnetic metals Cr, Fe and Co too low in energy beside many of their compounds, so one that has been made can seem unstable, most of all where that element is among its competing phases.", "r²SCAN can give a metal moments that are too large, or that the real one lacks, and can choose the wrong order."], "caution": "The crystal's structure or ground state is in some doubt; see the notes after the results.", "values": {"energy_to_exchange_two_nearby_atoms_eV": 1.49}, "structure": {"cell": {"a": 4.368, "c": 9.894}, "sites": [["Pr", "2a", 0, 0, 0], ["Fe", "2a", 0, 0, 0.3301], ["Ge", "2a", 0, 0, 0.5616], ["Ge", "4b", 0, 0.5, 0.2413]], "relaxed_in": "r²SCAN", "starting_structure": "a calculated one from the Materials Project"}, "ground_state": {"method": "r²SCAN", "program": "our DFT code", "energy_above_hull_meV_per_atom": 56, "magnetic_order_without_4f_moments": "ferromagnetic"}, "notes_on_the_results": {"notes": ["The cheapest pair that stays exchanged is Fe–Ge1 (2.29 Å), whose exchange takes 1.49 eV.", "The mean distance to the atoms that were nearest to each site goes from 2.34 to 2.79 Å with Ge on Fe's site (1 Fe and 4 Ge, which end at 2.37 to 2.92 Å) and from 2.29 to 2.37 Å with Fe on Ge1's site (1 Ge). Those atoms are each site's nearest before the swap, and needn't be so afterwards. The distances that shorten by 0.4 Å or more, to under 3.6 Å, are 1 Fe–Pr from 4.34 to 3.20 Å and 4 Fe–Fe from 4.07 to 3.48 Å. In all, 1 Ge and 1 Fe move by 1.0 Å.", "The exchanged atoms' moments: Fe +2.4 μB, against +1.5 on its own site. Each is counted in a sphere whose size follows the atom's shortest bond, so part of a change can come from that. It changes the crystal's net moment by +1.22 μB.", "A learned potential (PET-OMat) gave DFT its first guesses, and found no other low minimum by pushing the atoms around this pair, leaving aside any in which it goes back. Also relaxed: Fe–Ge2 (2.35 Å), 0.24 eV higher; Fe–Pr (5.45 Å), 3.59 eV higher. Part of that comparison is only on the relaxation's coarser k-points. Fe–Pr (3.27 Å) and Fe–Pr (3.52 Å) don't count, since on relaxing one of the two atoms goes back to its own site. Further pairs were relaxed only with that potential, which puts Ge1–Pr (3.15 Å), Ge2–Pr (3.36 Å) and Ge2–Pr (3.24 Å) higher, though it can misrank them.", "The remaining notes are on the crystal's structure and ground state.", "Learned potentials relaxed some other structures of this formula and put them higher, and DFT didn't calculate them, so one may still be lower."]}, "run_times": {"this_property": ["The learned potential PET-OMat, relaxations of a supercell with an antisite pair, 2 runs (50 atoms): 45 s (1 defect position) and 56 s (7 defect positions) on 16 vCPUs.", "Our DFT code, r²SCAN relaxation in a fixed cell, 7 runs (50 atoms, 18 k-points, spin-polarised): from 3.0 min (5 steps) to 27 min (20 steps) on 16 vCPUs (Intel Xeon), summing to 72 min.", "Our DFT code, r²SCAN single point, 7 runs (50 atoms, spin-polarised): from 2.2 min (18 k-points) to 18 min (150 k-points) on 16 vCPUs (Intel Xeon), summing to 50 min.", "Our DFT code, r²SCAN single point (5 atoms, 1,500 k-points, spin-polarised): 14 min on 4 vCPUs (Intel Xeon Platinum 8259CL).", "Our DFT code, r²SCAN single point (5 atoms, 180 k-points, spin-polarised): 18 s on 4 vCPUs (Intel Xeon 6975P-C).", "Together these used 34 vCPU-hours.", "Its runs, timed or not, include those on the perfect crystal."]}}